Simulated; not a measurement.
{"formula": "Ac2ZrP2N6", "space_group": "R-3m", "property": "electric field gradients and quadrupole couplings", "method": {"name": "r²SCAN", "program": "dft", "known_error": "In our tests on 74 crystals, 83 quadrupole couplings of various elements lay typically 10% from the measured ones, and within 25% four times in five, though small ones can be far off."}, "notes": ["The gradients are for atoms at rest. Vzz is the tensor's principal value of largest size. A coupling is the size of eQVzz/h, for the isotope's tabulated quadrupole moment Q (Stone, IAEA, INDC(NDS)-0833, 2021).", "We haven't compared a gradient at Ac with measurement, so the known error doesn't cover it.", "The values leave out spin–orbit coupling.", "The remaining notes are on the crystal's structure and ground state.", "The gap in r²SCAN is typically 20 to 30% too narrow, by our tests."], "values": {"sites": {"Ac": {"Vzz_1e21_V_per_m2": 33.2, "asymmetry": 0.0}, "Zr": {"Vzz_1e21_V_per_m2": 0.177, "asymmetry": 0.0, "isotope": "91Zr", "quadrupole_coupling_size_MHz": 0.754, "highest_NQR_line_MHz": 0.226}, "P": {"Vzz_1e21_V_per_m2": -1.93, "asymmetry": 0.0}, "N": {"Vzz_1e21_V_per_m2": 1.5, "asymmetry": 0.47, "Vzz_axis": "at 22° to its shortest bond (to P)", "isotope": "14N", "quadrupole_coupling_size_MHz": 0.743, "highest_NQR_line_MHz": 0.645}}}, "structure": {"cell": {"a": 5.706, "c": 16.549}, "sites": [["Ac", "6c", 0, 0, 0.2331], ["Zr", "3a", 0, 0, 0], ["P", "6c", 0, 0, 0.4366], ["N", "18h", 0.1587, 0.8413, 0.5877]], "relaxed_in": "r²SCAN", "starting_structure": "a calculated one from the Alexandria database"}, "ground_state": {"method": "r²SCAN", "program": "dft", "energy_above_hull_meV_per_atom": 0, "magnetic_order": "none"}, "notes_on_the_results": {"notes": ["By Löwdin's projections, N's p orbital along the axis of Vzz holds 1.38 electrons, and the two across it 1.48 each on average. These counts move charge from anions to cations, so they compare only between sites with like neighbours, and to about 0.03 electron. In our tests an imbalance of under 0.2 electron followed the gradient poorly."]}, "run_times": {"this_property": ["r²SCAN single point with electric field gradients (11 atoms, 320 k-points): 20 s on 4 vCPUs (Intel Xeon).", "r²SCAN single point (11 atoms, 320 k-points): 27 s on 4 vCPUs (Intel Xeon).", "Together these used 3.1 vCPU-minutes."]}}